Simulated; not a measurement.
{"series": "On fluorinated rutile SnO₂(110), with 9.3 F per nm², a reagent hands one acac to one Sn atom, and leaves with one of the surface's halogen atoms", "what_changes": "the reagent", "about": "These values are gathered from the members' own records, and the series may have further members that aren't given here. A pair of members is compared in the methods that have both. The methods disagree on it if two put it in opposite orders, each by more than any stated margin, and it's otherwise too close to tell if one is within that margin. Signs are counted likewise. A percentage is null where the mean size is within the margin. Agreement between methods doesn't show that they're right.", "quantities": [{"quantity": "the adsorption energy, in eV", "methods_and_checks": ["A model of a step in thermal atomic layer etching. Materials and reagents are varied systematically, so this pair needn't be a known or workable etch. A star marks what is bound to the surface. Each gas is the one written molecule, though some would condense or form dimers, as those of Al and Ga do strongly. Plane-wave PAW DFT on slabs in the DFT code, with no zero-point terms. A learned potential proposed the structures, r²SCAN+rVV10 converged them, and any other method is a single point on those. This sort missed our check against the temperatures at which chlorosilanes begin to exchange Cl for F on fluoride powders, which tests only an order. Over 14 cases, the path's highest point over the free reagent in r²SCAN+rVV10 put 16 of 22 like pairs (73%) in the measured order, where the mark was 75% and chance gives 50%. No other reagent or sort of surface was tested. Si(CH₃)₄, which doesn't react, lay above SiCl₄ on 5 of the 5 fluorides that have both values, where the mark was 5 of 6. No single step's measured barrier was found. RPBE has no dispersion term, so can put a state that dispersion binds, as it does a large adsorbed molecule, far too high. The methods' agreement is therefore also counted without it. A search with twice the effort and another seed led DFT to a highest saddle or a product over 0.1 eV lower in 8 of 28 repeated cases (by up to 1.19 eV), and to another sort of outcome in 3. On bare oxides alone, it found a lower one in 4 of 7. "], "members": [{"member": "Hacac", "note": "F* + Hacac → acac* + HF. acac is acetylacetonate. The gap all but closes on the way. Its own record lists a doubt.", "r²SCAN+rVV10": -1.02, "HSE06-D3(BJ)": -0.85, "rev-vdW-DF2": -0.76, "RPBE": 0.3}, {"member": "Sn(acac)₂", "note": "F* + Sn(acac)₂ → acac* + SnF(acac). acac is acetylacetonate. The gas is bound as an adduct, by its Sn to the surface's F. The gap all but closes on the way. HSE06-D3(BJ) is less sure here. Its own record lists a doubt.", "r²SCAN+rVV10": -3.79, "HSE06-D3(BJ)": -3.52, "rev-vdW-DF2": -3.99, "RPBE": -2.43}], "agreement": {"margin": 0.03, "all methods but RPBE": {"on_each_member's_sign": {"agree": 2, "disagree": 0}, "on_each_pair's_order": {"agree": 1, "disagree": 0}}, "all methods": {"on_each_member's_sign": {"agree": 1, "disagree": 1}, "on_each_pair's_order": {"agree": 1, "disagree": 0}}, "HSE06-D3(BJ) against r²SCAN+rVV10": {"on_each_member's_sign": {"agree": 2, "disagree": 0}, "on_each_pair's_order": {"agree": 1, "disagree": 0}, "mean_difference": 0.22, "mean_absolute_difference_as_percent_of_the_mean_size": 9.1, "mean_absolute_difference_in_changes_between_members_as_percent_of_their_mean_size": 3.6}, "rev-vdW-DF2 against r²SCAN+rVV10": {"on_each_member's_sign": {"agree": 2, "disagree": 0}, "on_each_pair's_order": {"agree": 1, "disagree": 0}, "mean_difference": 0.03, "mean_absolute_difference_as_percent_of_the_mean_size": 9.6, "mean_absolute_difference_in_changes_between_members_as_percent_of_their_mean_size": 16.6}, "RPBE against r²SCAN+rVV10": {"on_each_member's_sign": {"agree": 1, "disagree": 1}, "on_each_pair's_order": {"agree": 1, "disagree": 0}, "mean_difference": 1.34, "mean_absolute_difference_as_percent_of_the_mean_size": 55.7, "mean_absolute_difference_in_changes_between_members_as_percent_of_their_mean_size": 1.4}}}, {"quantity": "the reaction energy, in eV", "methods_and_checks": ["A model of a step in thermal atomic layer etching. Materials and reagents are varied systematically, so this pair needn't be a known or workable etch. A star marks what is bound to the surface. Each gas is the one written molecule, though some would condense or form dimers, as those of Al and Ga do strongly. Plane-wave PAW DFT on slabs in the DFT code, with no zero-point terms. A learned potential proposed the structures, r²SCAN+rVV10 converged them, and any other method is a single point on those. This sort missed our check against the temperatures at which chlorosilanes begin to exchange Cl for F on fluoride powders, which tests only an order. Over 14 cases, the path's highest point over the free reagent in r²SCAN+rVV10 put 16 of 22 like pairs (73%) in the measured order, where the mark was 75% and chance gives 50%. No other reagent or sort of surface was tested. Si(CH₃)₄, which doesn't react, lay above SiCl₄ on 5 of the 5 fluorides that have both values, where the mark was 5 of 6. No single step's measured barrier was found. RPBE has no dispersion term, so can put a state that dispersion binds, as it does a large adsorbed molecule, far too high. The methods' agreement is therefore also counted without it. A search with twice the effort and another seed led DFT to a highest saddle or a product over 0.1 eV lower in 8 of 28 repeated cases (by up to 1.19 eV), and to another sort of outcome in 3. On bare oxides alone, it found a lower one in 4 of 7. "], "members": [{"member": "Hacac", "note": "F* + Hacac → acac* + HF. acac is acetylacetonate. The gap all but closes on the way. The surface after is in the lowest form that was found with the ligand on that atom, and not the path's own. Its own record lists a doubt.", "r²SCAN+rVV10": 0.04, "rev-vdW-DF2": 0.17, "HSE06-D3(BJ)": 0.05}, {"member": "Sn(acac)₂", "note": "F* + Sn(acac)₂ → acac* + SnF(acac). acac is acetylacetonate. The gap all but closes on the way. Its own record lists a doubt.", "r²SCAN+rVV10": -0.18, "HSE06-D3(BJ)": -0.18, "rev-vdW-DF2": -0.1, "RPBE": 0.61}]}]}